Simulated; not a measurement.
{"formula": "Sr2CaPt4In3", "space_group": "P-4m2", "property": "plasma frequency and Fermi velocity", "method": {"name": "r²SCAN", "program": "The DFT code and BoltzTraP2 26.3.1", "known_error": "In our tests on 28 metals, its plasma frequencies missed the measured ones by 13% in the median and were mostly too high, most of all in the magnets Fe and FeSn, at 1.7 and 2.6 times the measured."}, "notes": ["BoltzTraP2 interpolated the bands from 544 irreducible k-points. The sums over the Fermi surface are at 300 K, without spin–orbit coupling. The plasma frequency is Drude's, unscreened. All electrons are taken to have one mean free path λ, which isn't calculated. Correlations that make electrons heavier are left out."], "values": {"plasma_frequency_eV": 4.16, "rms_fermi_velocity_1e5_m_per_s": 5.68, "resistivity_times_mean_free_path_1e-16_ohm_m2": 17.0, "lowest_plasma_frequency_eV": 3.7, "highest_plasma_frequency_eV": 4.37, "resistivity_times_mean_free_path_along_best_axis_1e-16_ohm_m2": 15.4, "resistivity_times_mean_free_path_along_worst_axis_1e-16_ohm_m2": 21.3}, "structure": {"cell": {"a": 4.629, "c": 11.286}, "sites": [["Sr", "2g", 0, 0.5, 0.2743], ["Ca", "1a", 0, 0, 0], ["Pt", "1c", 0.5, 0.5, 0.5], ["Pt", "1d", 0, 0, 0.5], ["Pt", "2g", 0, 0.5, 0.856], ["In", "1b", 0.5, 0.5, 0], ["In", "2g", 0, 0.5, 0.6201]], "relaxed_in": "r²SCAN", "starting_structure": "a calculated one from the Alexandria database"}, "ground_state": {"method": "r²SCAN", "program": "dft", "energy_above_hull_meV_per_atom": 86, "magnetic_order": "none"}, "notes_on_the_results": {"notes": ["The plasma frequency is 4.37 eV in the ab plane and 3.70 along c, with a root mean square of 4.16. On their own k-mesh, these sums have 0.50 states per eV and atom at the Fermi level.", "The resistivity times λ is 15.4 × 10⁻¹⁶ Ω m² in the ab plane and 21.3 along c, with a harmonic mean of 17.0."]}, "run_times": {"this_property": ["r²SCAN single point with band energies (10 atoms, 196 k-points, bands at 40 k-points): 30 s on 4 vCPUs (AMD EPYC).", "r²SCAN single point with band energies, 6 runs (10 atoms, 196 k-points): from 16 s (bands at 92 k-points) to 42 s (bands at 320 k-points) on 16 vCPUs (AMD EPYC), summing to 3.0 min.", "BoltzTraP2, band interpolation and Boltzmann transport, 4 runs (10 atoms, 9 bands): from 4 s (92 irreducible k-points) to 7 s (544 irreducible k-points) on 4 vCPUs (AMD EPYC), summing to 22 s.", "Together these used 51 vCPU-minutes."]}}